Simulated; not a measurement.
{"formula": "Na4AgF5", "space_group": "Immm", "property": "point defect", "of": {"defect": "interstitial Ag"}, "method": {"name": "r²SCAN supercell at one k-point, searched from several starting structures in PBEsol, relaxed in VASP, given its energies by single points in our DFT code, corrected for its size, and set against HSE06's band edges", "program": "VASP 6.6.1 for the supercells' structures, with our DFT code for their energies, our DFT code for the band edges and the permittivity, and pydefect 0.10.1 for the correction", "known_error": "This sort of defect wasn't checked systematically, but donors' levels deeper than 0.1 eV were 0.4 eV from measured ones on average, and anion vacancies' 0.6 eV; formation energies were 0.5 eV off for Schottky and Frenkel pairs, nearly all in halides, and a like calculation of neutral oxygen vacancies was 0.8 eV off. All those tests but the oxygen vacancies' had VASP's energies for the supercells, and not our DFT code's. The cells weren't relaxed again in our DFT code, which would usually change the energies only slightly."}, "notes": ["Charges from +3 to −1 were calculated, in a supercell of 60 atoms whose images lie 9.8 Å apart. There, at one mean-value k-point, away from Γ, VASP relaxed ten defect structures with PBEsol, and then, with r²SCAN, the best at each charge that the defect held. A relaxation stops, often at its first step in the second functional, once it is predicted to gain under 4 meV more in the first or 8 meV in the second, and that gain is counted. One that runs out of steps may have up to 50 meV left. The size correction (after Kumagai and Oba) uses a static permittivity of 5.4 to 6.7 by axis.", "Where Ag has a partly filled d or f shell, its levels are less sure, since r²SCAN misplaces such a shell.", "F₂ is taken as no richer than at 1000 K and 1 bar, and all else is at 0 K.", "Only its likeliest places were calculated, so a lower one may have been missed. Only the nearest neighbours are listed, so longer bonds may be left out. HSE06 often makes so wide a gap too narrow, by a few tenths of an eV or, in the widest, by over 2 eV, so levels may lie further from one edge or both than is given, and one just inside the true gap may be missed. The edges' error also passes into the formation energies of charged states, and of those with a shallow or localised carrier.", "The remaining notes are on the crystal's structure and ground state.", "r²SCAN puts Cu's and Ag's filled d levels too high, so such a compound's gap is typically 1 to 2 eV too narrow, and can close."], "caution": "Some of these results are doubtful; see the notes after them.", "values": {"host_band_gap_eV": 3.68, "stable_charges": null, "transition_levels": [{"charges": "+1/0", "above_valence_band_eV": null, "below_conduction_band_eV": null}, {"charges": "0/-1", "above_valence_band_eV": null, "below_conduction_band_eV": null}], "formation_energy_with_fermi_level_at_valence_band_top_eV": {"+1": 1.88, "0": null, "-1": 7.28}, "formation_energy_with_fermi_level_in_mid_gap_eV": null, "growth_for_these_energies": {"favours_the_defect": "most", "chemical_potentials_from_elements_at_0_K_eV": {"Ag": -0.39}, "in_equilibrium_with": ["the phases into which the crystal would decompose, in its place", "solid NaF from the Materials Project", "solid NaAgF₂ (structure by analogy)", "solid NaAg₄F₄ from our own calculations"]}, "opposite_growth": {"chemical_potentials_from_elements_at_0_K_eV": {"Ag": -0.53}, "in_equilibrium_with": ["the phases into which the crystal would decompose, in its place", "solid NaAgF₂ (structure by analogy)", "solid Na₂AgF₄ from the Materials Project"], "adds_to_formation_energy_eV": 0.14}, "unpaired_electrons": {"+1": 0, "0": 1, "-1": 0}}, "structure": {"cell": {"a": 3.266, "b": 4.675, "c": 16.746}, "sites": [["Na", "4i", 0, 0, 0.2043], ["Na", "4i", 0, 0, 0.3977], ["Ag", "2a", 0, 0, 0], ["F", "2d", 0.5, 0, 0.5], ["F", "4j", 0.5, 0, 0.1116], ["F", "4j", 0.5, 0, 0.3012]], "relaxed_in": "r²SCAN", "starting_structure": "a calculated one, made by putting other elements into a structure from the Materials Project or the Crystallography Open Database and relaxing it with the learned potential PET-OMat"}, "ground_state": {"method": "r²SCAN", "program": "our DFT code", "energy_above_hull_meV_per_atom": 15, "magnetic_order": "none"}, "notes_on_the_results": {"notes": ["Aligned by the mean electrostatic potential, HSE06's valence-band top lies 1.03 eV below r²SCAN's, and its conduction-band bottom 0.46 eV above r²SCAN's, whose gap is 2.19 eV with the supercell's settings. Unless it is said below, a deep level stays put while those edges move, so its depth changes by that edge's shift.", "The formation energies and levels are from single points in our DFT code with r²SCAN, at the same k-point, on the structures that VASP relaxed: the perfect cell's and the defect's at charges of +1, 0 and −1, and also as the trapped electron distorts it. The elements' energies are our DFT code's too, as the chemical potentials are. The structures, the spins, the orbitals that decide which states count and the relaxation that follows a capture are VASP's. So are r²SCAN's own gap and band edges above.", "The charges' crossing (+1/−1) lies 2.70 eV above the valence-band top.", "At a charge of +1, it has 3 F at 2.13 to 2.28 Å and 2 Ag at 2.52 Å, and one Ag atom has moved 1.3 Å away from it. At a charge of −1, it has 3 F at 2.23 to 2.51 Å, 1 Ag at 2.49 Å and 1 Na at 2.70 Å, and 3 Ag atoms have moved 0.8 to 0.9 Å off their sites. At a charge of 0 the defect has the localised electron. 25% of its orbital is on one Ag, with 29% in all on two more Ag nearby. The first Ag's 3 bonds to F, of 2.13 to 2.28 Å, lengthen by between 0.04 and 0.17 Å.", "These energies put the crystal 15 meV per atom above its competing phases of other formulas, which is within the functional's error, so it is taken as level with them, which narrows the chemical potentials' range or fixes them. From its element at 0 K, whatever else that would form, it costs 0.39 eV less.", "The following capture's numbers are only for information, and aren't settled, since the energy of one of its two charges isn't. At a charge of 0 the defect can capture a hole from the valence-band top, which frees 2.06 eV. The atoms then move, by 3.4 amu^½ Å in mass-weighted distance, and give 0.98 eV to phonons, so the emission peaks at 1.08 eV. Of that relaxation, 0.59 eV is the correction for the cell's size, mostly for the ions' polarisation beyond it. The motion and its forces are only those within the cell. By the forces that set off that motion, the phonons' mean energy is 42 meV, and so the Huang–Rhys factor is 23. That makes the band 0.48 eV wide at half its height in the cold, and 0.58 eV at 300 K. The two states' parabolas cross 0.30 eV up, which is the classical barrier to capture without light. Any error in HSE06's gap passes into these energies.", "At a charge of 0 the electron settles deeply on Ag, whose empty levels r²SCAN may put far too low, so that charge's energy and levels aren't settled. That charge may be the lowest in mid-gap, so the energy there isn't settled.", "These numbers aren't settled, and are only for information. The charges that came out stable are +1, 0 and −1. With the Fermi level at the valence-band top, the formation energy came out at 3.94 eV at a charge of 0. A localised carrier's energy is from an orbital of the distorted cell without it, and moves with its band edge from r²SCAN to HSE06. Counted from the valence-band top, the runs put the level (+1/0) at 2.06 eV and the level (0/−1) at 3.34 eV. In mid-gap the formation energy came out at 3.72 eV."]}, "run_times": {"this_property": ["Our DFT code, r²SCAN single point (10 atoms, 80 k-points): 6 s on 4 vCPUs (Intel Xeon).", "Our DFT code, HSE06 single point with band energies (10 atoms, 100 k-points, bands at 1 k-point): 17 s on 16 vCPUs (AMD EPYC).", "Our DFT code, r²SCAN single point with band energies (10 atoms, 200 k-points, bands at 4 k-points): 12 s on 4 vCPUs (Intel Xeon).", "Our DFT code, r²SCAN DFPT Γ-point phonons, permittivity and Born charges with their ground state (10 atoms, 80 k-points, further k-points of its own for the field's response): 33 s on 16 vCPUs (Intel Xeon).", "pydefect, finite-size charge corrections, 15 runs: 2 to 3 s each on 4 vCPUs (AMD EPYC), summing to 33 s.", "Our DFT code, r²SCAN single point, 5 runs (1 k-point): from 15 s (61 atoms, charged cell) to 36 s (61 atoms, spin-polarised) on 4 vCPUs (Intel Xeon), summing to 1.9 min.", "Our DFT code, r²SCAN single point with band energies (10 atoms, 200 k-points, bands at 16 k-points): 11 s on 4 vCPUs (Intel Xeon).", "Its runs, timed or not, include those on the perfect crystal, and any on an element, but not those behind its hull of competing phases."]}}